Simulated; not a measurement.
{"formula": "UMnB4", "space_group": "Pbam", "property": "magnetic ground state among collinear orders", "method": {"name": "r²SCAN", "program": "dft", "known_error": "On compounds of Ce, Yb and the actinides in our tests, it told rightly whether a magnet has a net moment or is an antiferromagnet in 29 of 41, and gave moments to 30 of 43 that have no magnetic order."}, "notes": ["The moments are spins alone, and a site's is that within a sphere whose radius is about 0.4 of its atom's shortest bond.", "The values with spin–orbit coupling rest on a further run, with no atom moved and the spins started along c. All the others leave it out. A small change in an actinide's spin doesn't show that the coupling matters little.", "A partly filled 5f shell has several states in r²SCAN, and a calculation can end in one that is up to 0.1 eV per atom above the lowest, with another gap and another ranking of the magnetic orders. In our tests, r²SCAN's volumes for metals with moments on uranium ran from 4% too small to 7% too large.", "The moments on uranium are the spins alone, without the orbital moment, which opposes the spin and is usually as large or larger. The real moments on uranium, and their order, may be quite different, and in many such metals they vanish.", "Plain r²SCAN's moments in the antiferromagnetic metals that we tested were about right where the measured ones are large, but 1 to 2 μB too high where those are about 2 μB or less. Plain r²SCAN also gives moments, small or large, to many metals that have no magnetic order.", "DFT can miss strong correlation in the 5f bands of uranium, so the real states at the Fermi level may be quite different."], "caution": "Some of these results are doubtful; see the notes after them.", "values": {"magnetic_order": "antiferromagnetic", "kind_of_order_is_decided_in_this_method": true, "net_moment_μB_per_formula_unit": 0.0, "site_moments_μB": {"U": [1.46, -1.46], "Mn": [1.66, -1.66]}, "with_spin_orbit": {"sizes_of_spin_moments_μB": {"U": 1.25, "Mn": 1.63}}, "without_it_on_the_same_k_points": {"sizes_of_spin_moments_μB": {"U": 1.46, "Mn": 1.66}}, "list_of_orders": [{"order": "the ground state's order (spins opposed in none of the Mn–Mn pairs at 2.59 Å, all of the Mn–U pairs at 2.98 Å, all at 3.00 Å, all of the U–U pairs at 3.46 Å and none at 3.75 Å)", "energy_meV_per_magnetic_atom": -9.6}, {"order": "Mn opposed to U (spins opposed in none of the Mn–Mn pairs at 2.59 Å, all of the Mn–U pairs at 2.98 Å, all at 3.00 Å, none of the U–U pairs at 3.46 Å and none at 3.75 Å)", "energy_meV_per_magnetic_atom": 0}, {"order": "spins opposed in none of the Mn–Mn pairs at 2.59 Å, none of the Mn–U pairs at 2.98 Å, all at 3.00 Å, none of the U–U pairs at 3.46 Å and none at 3.75 Å (2.3 μB on Mn)", "energy_meV_per_magnetic_atom": 3.2}, {"order": "Mn opposed to U (spins opposed in none of the Mn–Mn pairs at 2.59 Å, all of the Mn–U pairs at 2.98 Å, all at 3.00 Å, none of the U–U pairs at 3.46 Å and none at 3.75 Å) (2.1 μB on Mn)", "energy_meV_per_magnetic_atom": 9.9}, {"order": "spins opposed in all of the Mn–Mn pairs at 2.59 Å, all of the Mn–U pairs at 2.98 Å, all at 3.00 Å, all of the U–U pairs at 3.46 Å and all at 3.75 Å (1.0 μB on Mn)", "energy_meV_per_magnetic_atom": 42}]}, "structure": {"cell": {"a": 5.869, "b": 11.371, "c": 3.482}, "sites": [["U", "4g", 0.1274, 0.1504, 0], ["Mn", "4g", 0.1348, 0.4101, 0], ["B", "4h", 0.0257, 0.6911, 0.5], ["B", "4h", 0.113, 0.5457, 0.5], ["B", "4h", 0.1359, 0.9664, 0.5], ["B", "4h", 0.2161, 0.8129, 0.5]], "relaxed_in": "r²SCAN", "starting_structure": "a calculated one from the Materials Project"}, "ground_state": {"method": "r²SCAN", "program": "dft", "energy_above_hull_meV_per_atom": 11}, "notes_on_the_results": {"notes": ["By their coarse meshes of k-points, the list's energies can be several meV off.", "Spins are parallel out to 2.58 Å, and opposed in all of the Mn–U pairs at 2.95 Å and in all at 2.97 Å.", "This is the lowest state found from 59 collinear starts. The list's distances and energies, per U or Mn atom, are from rougher runs with fewer k-points, on the structure relaxed from parallel spins. With the two compared states relaxed and with the full k-points, this state lies 17.4 meV per U or Mn atom below the state that parallel spins led to. Some spins of a parallel start turned over by themselves, so there is no relaxed parallel state to compare with. The list leaves out further states, from +8.0 up.", "Spin–orbit coupling takes the ground state's density of states at the Fermi level from 0.32 to 0.48 per eV per atom."]}}